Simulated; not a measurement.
{"formula": "RbCO2N4", "space_group": "C2/c", "property": "electric field gradients and quadrupole couplings", "method": {"name": "r²SCAN", "program": "dft", "known_error": "In our tests on 74 crystals, 83 quadrupole couplings of various elements lay typically 10% from the measured ones, and within 25% four times in five, though small ones can be far off."}, "notes": ["The gradients are for atoms at rest. Vzz is the tensor's principal value of largest size. A coupling is the size of eQVzz/h, for the isotope's tabulated quadrupole moment Q (Stone, IAEA, INDC(NDS)-0833, 2021). A site's number counts its element's sites in the structure's order.", "The remaining notes are on the crystal's structure and ground state.", "The gap in r²SCAN is typically 20 to 30% too narrow, by our tests."], "caution": "Some of these results are doubtful; see the notes after them.", "structure": {"cell": {"a": 9.128, "b": 11.574, "c": 9.222, "beta": 110.91}, "sites": [["Rb", "4e", 0, 0.043, 0.25], ["Rb", "4e", 0, 0.4545, 0.25], ["C", "8f", 0.0996, 0.233, 0.9559], ["O", "8f", 0.1415, 0.3823, 0.584], ["O", "8f", 0.1974, 0.2565, 0.3076], ["N", "8f", 0.0542, 0.1995, 0.5959], ["N", "8f", 0.1513, 0.3395, 0.9378], ["N", "8f", 0.1652, 0.2786, 0.624], ["N", "8f", 0.1976, 0.1437, 0.0178]], "relaxed_in": "r²SCAN", "starting_structure": "a measured one from the Crystallography Open Database"}, "values": {"sites": {"Rb1": {"Vzz_1e21_V_per_m2": 2.66, "asymmetry": 0.69, "isotope": "87Rb", "quadrupole_coupling_size_MHz": 8.6, "highest_NQR_line_MHz": 4.62}, "Rb2": {"Vzz_1e21_V_per_m2": 4.74, "asymmetry": 0.83, "isotope": "87Rb", "quadrupole_coupling_size_MHz": 15.3, "highest_NQR_line_MHz": 8.48}, "C": {"Vzz_1e21_V_per_m2": 1.76, "asymmetry": 0.22}, "O1": {"Vzz_1e21_V_per_m2": 21.6, "asymmetry": 0.86, "isotope": "17O", "quadrupole_coupling_size_MHz": 13.4, "highest_NQR_line_MHz": 3.63}, "O2": {"Vzz_1e21_V_per_m2": 21.8, "asymmetry": 0.85, "isotope": "17O", "quadrupole_coupling_size_MHz": 13.5, "highest_NQR_line_MHz": 3.66}, "N1": {"Vzz_1e21_V_per_m2": 9.7, "asymmetry": 0.31, "Vzz_axis": "at 19° to its shortest bond (to N)", "isotope": "14N", "quadrupole_coupling_size_MHz": 4.79, "highest_NQR_line_MHz": 3.97}, "N2": {"Vzz_1e21_V_per_m2": -11.2, "asymmetry": 0.04, "Vzz_axis": "at 68° to its shortest bond (to N)", "isotope": "14N", "quadrupole_coupling_size_MHz": 5.54, "highest_NQR_line_MHz": 4.21}, "N3": {"Vzz_1e21_V_per_m2": 1.11, "asymmetry": 0.76, "Vzz_axis": "at 13° to its shortest bond (to O)", "isotope": "14N", "quadrupole_coupling_size_MHz": 0.549, "highest_NQR_line_MHz": 0.516}, "N4": {"Vzz_1e21_V_per_m2": -10.7, "asymmetry": 0.09, "Vzz_axis": "at 68° to its shortest bond (to N)", "isotope": "14N", "quadrupole_coupling_size_MHz": 5.27, "highest_NQR_line_MHz": 4.07}}}, "ground_state": {"method": "r²SCAN", "program": "dft", "energy_above_hull_meV_per_atom": 682, "magnetic_order": "none"}, "notes_on_the_results": {"notes": ["By Löwdin's projections, N1's p orbital along the axis of Vzz holds 0.98 electrons, and the two across it 1.46 each on average; N2's p orbital along the axis of Vzz holds 1.58 electrons, and the two across it 1.07 each on average; N4's p orbital along the axis of Vzz holds 1.58 electrons, and the two across it 1.07 each on average. These counts move charge from anions to cations, so they compare only between sites with like neighbours, and to about 0.03 electron. In our tests such counts followed large changes of a gradient, but not always those of about 10%.", "Where the asymmetry is near 1, Vzz's sign and axis say little."]}, "run_times": {"this_property": ["r²SCAN single point with electric field gradients (32 atoms, 100 k-points): 13 s on 16 vCPUs (AMD EPYC).", "r²SCAN single point (32 atoms, 100 k-points): 21 s on 16 vCPUs (AMD EPYC).", "Together these used 9.1 vCPU-minutes."]}}